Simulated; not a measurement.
{"formula": "Mg2ScTa3N6", "space_group": "C2/m", "property": "optical response and colour of a metal", "method": {"name": "r²SCAN", "program": "dft", "known_error": "In our tests on 21 metals, its reflectance near 633 nm missed the measured one by 4 percentage points in the median, but by 19 to 28 in copper, TiN and AuAl₂, and in an earlier test by 38 in VN."}, "notes": ["The spectrum is that of independent particles, without local fields or spin–orbit coupling. The free electrons' damping isn't calculated, but taken as 0.1 eV. The transitions between bands are smeared by 0.1 eV, and their lifetimes, which would smooth peaks and dips, are left out.", "The lowest plasmon is taken as the first energy at which ε₁ rises through zero with an ε₂ under 2, or under 5 if that zero is sharp. The strongest peak of energy loss can lie far higher."], "values": {"unscreened_plasma_energy_of_free_electrons_eV": 5.01, "least_unscreened_plasma_energy_over_polarisations_eV": 3.39, "polarisation_of_plasmon_and_onset": "in the direction in which the crystal conducts best", "lowest_plasmon_eV": 2.43, "interband_onset_eV": null, "width_of_clear_window_above_plasmon_eV": 0.0, "reflectance_percent": {"450 nm": 24, "550 nm": 48, "633 nm": 56, "650 nm": 57}, "permittivity_at_633_nm": {"ε1": -3.3, "ε2": 3.3}, "dip_in_reflectance": {"wavelength_nm": 480, "reflectance_percent": 22}, "interband_ε2": {"0.5 eV": 14, "0.75 eV": 13, "1 eV": 13, "1.25 eV": 18, "1.5 eV": 7.9, "2 eV": 2.8, "3 eV": 6.7, "5 eV": 2.8}, "plasmonic_quality_−ε1/ε2_at_633_nm": 1.0, "colour_CIELAB": {"L*": 73, "a*": 5, "b*": 29, "C*": 29}, "sunlight_absorbed_by_an_opaque_piece_percent": 46, "daylight_through_a_10_nm_film_percent": 63, "width_of_hyperbolic_range_eV": 0.9, "absorption_of_a_small_sphere_in_water_um2_per_um3": {"400 to 700 nm": 27, "700 to 1350 nm": 8.4}, "mean_interband_ε2_from_800_to_2500_nm": 14}, "structure": {"cell": {"a": 5.31, "b": 9.191, "c": 5.464, "beta": 108.82}, "sites": [["Mg", "4g", 0, 0.3341, 0], ["Sc", "2a", 0, 0, 0], ["Ta", "2d", 0, 0.5, 0.5], ["Ta", "4h", 0, 0.1741, 0.5], ["N", "4i", 0.2496, 0, 0.7383], ["N", "8j", 0.2486, 0.331, 0.7482]], "relaxed_in": "r²SCAN", "starting_structure": "a calculated one from the Alexandria database"}, "ground_state": {"method": "r²SCAN", "program": "dft", "energy_above_hull_meV_per_atom": 104, "magnetic_order": "none"}, "notes_on_the_results": {"notes": ["A reflectance is a flat surface's at normal incidence, and the colour is that of its mirror reflection in daylight. They and ε are means over polarisations. The film is free-standing, and the sunlight is AM1.5G. The sphere is far smaller than the wavelength, and a value for a range is a mean over photon energy. The dip is the lowest clear local minimum from 390 to 750 nm, and its place is only rough.", "The crystal is so anisotropic that the film is calculated from the whole tensor of ε, and not from its mean. The film's value is the daylight that passes through flat grains which are much wider than the wavelength, averaged over all their orientations, for unpolarised light that falls face on. A single crystal 10 nm thick would pass 52 to 76%, depending on its orientation. A film whose grains are far smaller than its thickness would pass 62%, by Bruggeman's effective medium. We haven't tested either model of the grains against a measured film, and grains of a size between them can give a value outside both.", "The free electrons' plasma energy is 5.01 eV (5.9 nearly perpendicular to the bc plane, 5.4 along b and 3.4 at 9° from c). The plasmon is given for light polarised in the direction in which the crystal conducts best. With the transitions between bands, the lowest plasmon lies at 2.43 eV, where that polarisation's ε₁ rises through zero and ε₂, with the free electrons' part, is 1.7.", "Up to 8 eV, the mean ε₂ of the transitions between bands has local peaks of 20 at 1.2 eV and 6.9 at 3.1 eV. For light polarised in the direction in which the crystal conducts best, the ε₂ of the transitions between bands is already over 1 at 0.3 eV, the lowest energy that is looked at, so no onset is given. It is over 1 at the plasmon, so no clear window, in which it would stay under 1, opens there.", "At 633 nm, by axis, ε is −9.2 + 5.8i along b, −6.7 + 2.7i along a and 5.9 + 1.4i perpendicular to the ab plane. Depending on the polarisation, the reflectance runs from 18 to 77%, a contrast of 59 points.", "Between 0.5 and 5 eV, a small sphere of it in water absorbs with its most prominent peak at 2.20 eV, where its cross-section for each volume is 57 μm² per μm³ and ε is −3.1 + 1.9i for the polarisation that absorbs most. The sphere's plasmon needs ε₁ near −3.5 and a small ε₂.", "From 1.45 eV to 2.35 eV the crystal is hyperbolic: ε₁ is negative for one polarisation and positive for another, and in both larger in size than ε₂. The loss matters least at 1.72 eV, where ε is −11 + 4.3i along a and 4.3 + 1.6i perpendicular to the ab plane. Its lower end is set by the positive ε₁, and just beyond it ε is 1.7 + 1.9i perpendicular to the ab plane. Its upper end is set by the negative ε₁, and just beyond it ε is −3.0 + 3.1i along b."]}, "run_times": {"this_property": ["r²SCAN single point with independent-particle optics (12 atoms, 8×8×8 k-mesh, 114 bands, k·p interpolation between the k-points): 35 s on 16 vCPUs (AMD EPYC)."]}}